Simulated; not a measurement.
{"material": "amorphous Ti₀.₈Er₀.₂O₁.₆₃N₀.₁₈ on monolayer MoS₂", "family": "amorphous insulators on monolayer channels", "design": {"channel": "MoS2", "host": "Ti", "guest": "Er", "share": 0.2, "nitrogen": 0.1}, "what": "one periodic stack of amorphous Ti₀.₈Er₀.₂O₁.₆₃N₀.₁₈ and monolayer MoS₂, with two interfaces", "formula": "Er8Mo12Ti33H8N8O70S24", "method": "A stack is periodic, with one perfect trigonal prismatic sheet of 12 formula units between the two faces of a film of the insulator. The film was melted and quenched alone by the learned potential PET-MAD, with every mass set to 25 u, and four hydrogens on each face, which extra anions balance (two H₂O in an oxide). Restraints kept it within 21 Å, the anions apart, and each hydrogen on an anion near its face. That potential, with D3's dispersion, laid the sheet on the film and set the stack's height. Then r²SCAN+rVV10 relaxed its atoms for up to about eight steps at Γ, and r²SCAN at one other k-point lined up the sheet and the film's middle by the potentials at their atoms. The insulator's edges are medians over 6 cells of the glass alone, which PET-MAD quenched and r²SCAN relaxed. They are from PBE0 with 1/ε∞ of exact exchange, in one snapshot of PET-MAD's zero-point and 300 K vibrations. The sheet is cut from the 2H crystal, as r²SCAN+rVV10 relaxes that. Its edges are the free sheet's in HSE06, each moved as spin–orbit coupling moves r²SCAN's. The code is our DFT code, but for the crystal, the spin–orbit shifts and the glass's ε∞, which are VASP's.", "check_against_measurements": {"summary": "This method failed its check, against 20 barriers for holes by photoemission on MoS₂ and WS₂ of one or more layers. A change of insulator was 1.31 eV off (root mean square), where 0.5 was allowed and predicting no change gives 1.28. The values were 1.0 eV off, and the worst, one each of TiO₂ and ZnO, 2.5 eV. Three changes of channel on silica were 0.95 eV off, against 0.57. Six conduction edges by internal photoemission were from 0.4 eV too low to 1.4 eV too high. These figures are from before hydrogen was tethered to the anions in the melt. The channel's gap, which the barrier for electrons subtracts, is unchecked, as are the density, the permittivity and the bonds.", "properties": {}}, "known_limit": "Where our DFT code holds a lanthanide's 4f shell in the core, it uses pslibrary's PAW files with an added f projector. That projector was set by agreement with VASP, so a repeat in VASP isn't wholly independent.", "caveats": ["The barriers rest on the dipoles of the film's faces, which the potential and the assumed amount of hydrogen set, and the standard errors leave that out. The potential feels no long-range field, and nothing keeps a film unpolarised. So a stack's barriers are for the film's middle, between faces whose own can differ by 2 eV. An insulator that is grown on a sheet may meet it quite differently, and its screening of the sheet's gap isn't included.", "A stack has a gap if r²SCAN gives it over 0.3 eV at its one k-point. The others are averaged in, and the mean is unsound if they are the majority.", "The learned potential treated Er as Y. DFT has Er with its 4f shell in the core, so the edges leave out any 4f levels.", "By our own rule, a cell is partly crystallised if its cations' strongest Bragg peak is over half a perfect crystal's. Glassy ones have 0.15 to 0.4 of it, and some lie between.", "The hybrid's gaps of these glasses can miss those of real films by about 2 eV either way. Silica's is 9.9 eV against a measured 8.9 (Afanas'ev and Stesmans, 2000).", "The quick quench leaves defects in some films, such as molecules of water, or silicon with under four anions."], "against_photoemission": "This very pair wasn't compared. In the check's TiO₂ on monolayer MoS₂, the barrier for holes is within 0.1 eV of one group's measured value. In the check's TiO₂ on multilayer MoS₂, the barrier for holes is 2.49 eV above one group's measured value. Those two groups' measurements conflict by about 2.5 eV, once the calculated change with thickness is allowed for. Nitrogen moves the valence edge, and this design may miss by another amount.", "this_stack": {"electron_barrier_ev": 1.139, "hole_barrier_ev": 0.837, "r2scan_gap_at_one_k_point_ev": 2.08}, "mean_of_all_stacks": {"electron_barrier_ev": 0.804, "hole_barrier_ev": 1.172, "percent_with_a_gap": 93.75}, "partly_crystallised": false, "strongest_bragg_peak_of_the_cations": 0.344, "closest_pair_across_without_hydrogen": {"atoms": "S–O", "angstrom": 2.97}, "hydrogens_on_no_anion": 0, "oxygens_with_two_or_more_hydrogens": 0, "quench_ps": 14.4, "structure_from_learned_potential": {"lattice_angstrom": [[11.0, 0.0, 0.0], [-5.5, 9.526, 0.0], [0.0, 0.0, 23.308]], "sites_fractional": [["Mo", 0.1771, 0.6794, 0.064], ["S", 0.8449, 0.3469, 0.9967], ["S", 0.8434, 0.346, 0.1302], ["Mo", 0.3438, 0.0123, 0.0638], ["S", 0.0108, 0.6794, 0.9971], ["S", 0.0103, 0.6792, 0.1306], ["Mo", 0.1758, 0.1775, 0.064], ["S", 0.8435, 0.845, 0.9973], ["S", 0.8448, 0.8474, 0.1308], ["Mo", 0.3423, 0.5121, 0.0643], ["S", 0.0097, 0.1798, 0.9976], ["S", 0.0097, 0.1794, 0.1306], ["Mo", 0.5104, 0.8483, 0.064], ["S", 0.1774, 0.5129, 0.9973], ["S", 0.1763, 0.5129, 0.131], ["Mo", 0.5119, 0.3453, 0.0636], ["S", 0.1766, 0.0116, 0.9972], ["S", 0.177, 0.0121, 0.1307], ["Mo", 0.6782, 0.6792, 0.0647], ["S", 0.3431, 0.345, 0.9976], ["S", 0.3447, 0.3446, 0.1296], ["Mo", 0.8436, 0.0124, 0.0634], ["S", 0.5112, 0.6805, 0.9989], ["S", 0.5092, 0.6804, 0.1306], ["Mo", 0.6777, 0.1798, 0.0629], ["S", 0.3434, 0.8459, 0.9971], ["S", 0.3432, 0.8468, 0.1308], ["Mo", 0.8441, 0.5124, 0.0636], ["S", 0.51, 0.179, 0.9965], ["S", 0.5112, 0.1789, 0.1302], ["Mo", 0.0104, 0.8456, 0.064], ["S", 0.6776, 0.5131, 0.997], ["S", 0.6779, 0.5115, 0.1305], ["Mo", 0.0103, 0.3465, 0.0639], ["S", 0.6771, 0.0124, 0.9965], ["S", 0.6794, 0.0156, 0.129], ["O", 0.2967, 0.2718, 0.4465], ["Er", 0.306, 0.8421, 0.7525], ["O", 0.4104, 0.9488, 0.5803], ["N", 0.0652, 0.0789, 0.7468], ["O", 0.3396, 0.5148, 0.485], ["O", 0.5459, 0.958, 0.7529], ["O", 0.7497, 0.0069, 0.6426], ["N", 0.7808, 0.8411, 0.7347], ["O", 0.6641, 0.4326, 0.2948], ["O", 0.2376, 0.0631, 0.6145], ["Ti", 0.623, 0.0011, 0.3177], ["O", 0.8277, 0.3425, 0.4886], ["Er", 0.6159, 0.4667, 0.595], ["O", 0.6317, 0.7015, 0.6001], ["Ti", 0.0055, 0.3367, 0.5009], ["O", 0.2932, 0.2556, 0.6884], ["O", 0.5693, 0.5066, 0.6875], ["O", 0.3186, 0.0397, 0.4042], ["O", 0.3583, 0.2519, 0.3231], ["Er", 0.2359, 0.6105, 0.4289], ["O", 0.5479, 0.1203, 0.3127], ["O", 0.1178, 0.276, 0.5381], ["O", 0.0228, 0.2268, 0.6686], ["Ti", 0.9446, 0.2519, 0.3692], ["Ti", 0.6897, 0.2315, 0.442], ["N", 0.5791, 0.911, 0.2501], ["O", 0.1398, 0.8573, 0.6951], ["Ti", 0.8962, 0.0139, 0.6952], ["Ti", 0.1626, 0.8703, 0.4454], ["O", 0.3365, 0.4073, 0.7804], ["Ti", 0.7424, 0.6213, 0.3117], ["O", 0.6093, 0.6423, 0.4743], ["O", 0.4471, 0.5179, 0.8826], ["Ti", 0.6968, 0.6436, 0.7388], ["O", 0.2493, 0.7006, 0.2774], ["O", 0.0933, 0.7942, 0.5876], ["O", 0.8027, 0.9817, 0.843], ["O", 0.0924, 0.1292, 0.8704], ["N", 0.6371, 0.8996, 0.5355], ["O", 0.2568, 0.613, 0.8152], ["O", 0.3192, 0.4398, 0.2519], ["O", 0.0569, 0.3047, 0.7913], ["Ti", 0.7841, 0.9799, 0.4745], ["O", 0.2892, 0.8309, 0.4805], ["Ti", 0.2143, 0.0646, 0.3457], ["O", 0.9395, 0.6309, 0.2837], ["O", 0.8166, 0.09, 0.7495], ["Ti", 0.7602, 0.8872, 0.5905], ["O", 0.9284, 0.3408, 0.5822], ["Ti", 0.5416, 0.2762, 0.3332], ["O", 0.4184, 0.4826, 0.58], ["O", 0.7957, 0.2768, 0.3743], ["Er", 0.9465, 0.5631, 0.5454], ["O", 0.1471, 0.7353, 0.3843], ["N", 0.0955, 0.5928, 0.6296], ["O", 0.5125, 0.1198, 0.5024], ["O", 0.8191, 0.0601, 0.3364], ["Ti", 0.4068, 0.5787, 0.8162], ["Ti", 0.6698, 0.8994, 0.7822], ["O", 0.0717, 0.3829, 0.4209], ["O", 0.364, 0.6851, 0.5765], ["O", 0.927, 0.4594, 0.8218], ["Er", 0.4175, 0.6015, 0.6627], ["O", 0.4307, 0.2793, 0.537], ["O", 0.6469, 0.2789, 0.7569], ["Ti", 0.1962, 0.047, 0.6993], ["Ti", 0.4032, 0.1938, 0.4575], ["N", 0.7765, 0.8558, 0.4164], ["Ti", 0.5824, 0.7285, 0.4046], ["O", 0.8404, 0.5804, 0.6235], ["Ti", 0.2694, 0.7619, 0.6083], ["O", 0.6389, 0.0333, 0.4437], ["Ti", 0.7987, 0.4507, 0.7718], ["O", 0.0594, 0.3453, 0.3092], ["O", 0.889, 0.3808, 0.7065], ["O", 0.9135, 0.1524, 0.4531], ["O", 0.0582, 0.9334, 0.3928], ["O", 0.7465, 0.541, 0.5142], ["O", 0.0961, 0.6406, 0.7413], ["O", 0.1046, 0.5287, 0.5056], ["O", 0.6459, 0.654, 0.2448], ["O", 0.1955, 0.4712, 0.7009], ["Er", 0.4513, 0.6756, 0.2786], ["O", 0.9554, 0.9425, 0.6317], ["Ti", 0.2986, 0.3524, 0.5187], ["O", 0.5529, 0.2287, 0.6305], ["Ti", 0.9147, 0.9566, 0.3544], ["Ti", 0.9722, 0.1109, 0.8139], ["Ti", 0.7999, 0.6774, 0.459], ["O", 0.7996, 0.6145, 0.39], ["O", 0.2036, 0.0168, 0.5061], ["Ti", 0.0751, 0.9421, 0.5652], ["O", 0.5391, 0.7857, 0.8461], ["Ti", 0.1646, 0.2904, 0.7253], ["O", 0.8543, 0.6184, 0.7293], ["Ti", 0.0012, 0.6713, 0.6696], ["Er", 0.6802, 0.1421, 0.6968], ["O", 0.524, 0.8261, 0.3549], ["Ti", 0.2307, 0.3553, 0.3213], ["Ti", 0.4933, 0.6611, 0.529], ["O", 0.196, 0.9401, 0.2919], ["O", 0.8654, 0.8265, 0.3035], ["O", 0.314, 0.5197, 0.3567], ["O", 0.5825, 0.6172, 0.3478], ["Ti", 0.4901, 0.931, 0.5006], ["Ti", 0.1366, 0.7507, 0.3055], ["O", 0.5221, 0.6786, 0.7525], ["O", 0.3387, 0.071, 0.7458], ["N", 0.6589, 0.5121, 0.8011], ["Er", 0.4663, 0.3152, 0.7502], ["O", 0.0931, 0.1447, 0.3402], ["O", 0.8909, 0.9254, 0.5276], ["N", 0.5676, 0.2955, 0.4138], ["Ti", 0.418, 0.1223, 0.5802], ["O", 0.9916, 0.7531, 0.483], ["O", 0.3567, 0.7739, 0.6758], ["O", 0.4617, 0.7572, 0.4603], ["Ti", 0.0864, 0.4947, 0.78], ["Ti", 0.0138, 0.3939, 0.6504], ["H", 0.3338, 0.3918, 0.2201], ["H", 0.545, 0.9476, 0.2175], ["H", 0.9117, 0.5338, 0.2769], ["H", 0.711, 0.7407, 0.226], ["H", 0.4901, 0.5822, 0.9143], ["H", 0.5764, 0.8206, 0.8837], ["H", 0.6429, 0.5225, 0.8435], ["H", 0.0765, 0.1049, 0.9104]]}, "structure_after_r2scan": {"lattice_angstrom": [[11.0, 0.0, 0.0], [-5.5, 9.526, 0.0], [0.0, 0.0, 23.308]], "sites_fractional": [["Mo", 0.2377, 0.735, 0.0632], ["S", 0.905, 0.4024, 0.9965], ["S", 0.9039, 0.4021, 0.1308], ["Mo", 0.4041, 0.0689, 0.0635], ["S", 0.0709, 0.7355, 0.9965], ["S", 0.0715, 0.7349, 0.1308], ["Mo", 0.2367, 0.2341, 0.0643], ["S", 0.9048, 0.9019, 0.9968], ["S", 0.9034, 0.9011, 0.1309], ["Mo", 0.4031, 0.5675, 0.0632], ["S", 0.0713, 0.236, 0.9971], ["S", 0.0701, 0.2348, 0.1312], ["Mo", 0.5709, 0.903, 0.0626], ["S", 0.2368, 0.5677, 0.9963], ["S", 0.2379, 0.569, 0.1308], ["Mo", 0.5717, 0.4018, 0.0637], ["S", 0.2369, 0.0684, 0.9968], ["S", 0.2377, 0.0679, 0.1311], ["Mo", 0.7375, 0.7345, 0.0633], ["S", 0.4028, 0.399, 0.9974], ["S", 0.4051, 0.4015, 0.1302], ["Mo", 0.9043, 0.0687, 0.0636], ["S", 0.5706, 0.7348, 0.9963], ["S", 0.5695, 0.7357, 0.1291], ["Mo", 0.7379, 0.2357, 0.0633], ["S", 0.4036, 0.9024, 0.996], ["S", 0.404, 0.9021, 0.13], ["Mo", 0.9044, 0.5687, 0.0635], ["S", 0.571, 0.2354, 0.9964], ["S", 0.5714, 0.2351, 0.1307], ["Mo", 0.071, 0.9016, 0.064], ["S", 0.7375, 0.5681, 0.9962], ["S", 0.7383, 0.5686, 0.1305], ["Mo", 0.0709, 0.402, 0.064], ["S", 0.7388, 0.0698, 0.996], ["S", 0.7378, 0.0694, 0.1299], ["O", 0.279, 0.2574, 0.447], ["Er", 0.2921, 0.8309, 0.7503], ["O", 0.3923, 0.9323, 0.5806], ["N", 0.0492, 0.0631, 0.7477], ["O", 0.32, 0.4994, 0.4862], ["O", 0.5301, 0.9502, 0.7463], ["O", 0.737, 0.9993, 0.6412], ["N", 0.7598, 0.827, 0.7322], ["O", 0.6464, 0.4166, 0.2951], ["O", 0.2215, 0.047, 0.6143], ["Ti", 0.6063, 0.9808, 0.3183], ["O", 0.8099, 0.3304, 0.4899], ["Er", 0.5979, 0.4505, 0.5961], ["O", 0.6137, 0.6864, 0.601], ["Ti", 0.9881, 0.3251, 0.5022], ["O", 0.2763, 0.2371, 0.6888], ["O", 0.549, 0.4892, 0.6863], ["O", 0.2997, 0.0223, 0.4046], ["O", 0.3429, 0.232, 0.3232], ["Er", 0.2192, 0.5965, 0.431], ["O", 0.5347, 0.1027, 0.3122], ["O", 0.1015, 0.2649, 0.5395], ["O", 0.0102, 0.2117, 0.6693], ["Ti", 0.9276, 0.238, 0.3711], ["Ti", 0.673, 0.2163, 0.4426], ["N", 0.5748, 0.8866, 0.2523], ["O", 0.1288, 0.8428, 0.6935], ["Ti", 0.8821, 0.0026, 0.6935], ["Ti", 0.142, 0.8517, 0.4451], ["O", 0.324, 0.3886, 0.7814], ["Ti", 0.7233, 0.6048, 0.3119], ["O", 0.5899, 0.6245, 0.4744], ["O", 0.4532, 0.5295, 0.8819], ["Ti", 0.6791, 0.6303, 0.7369], ["O", 0.235, 0.6809, 0.2791], ["O", 0.072, 0.7756, 0.5871], ["O", 0.7756, 0.9621, 0.8406], ["O", 0.0545, 0.0958, 0.874], ["N", 0.618, 0.8836, 0.5355], ["O", 0.2337, 0.5857, 0.8138], ["O", 0.3088, 0.4244, 0.2545], ["O", 0.04, 0.2865, 0.792], ["Ti", 0.7675, 0.9659, 0.4745], ["O", 0.2725, 0.8148, 0.4802], ["Ti", 0.1972, 0.0446, 0.3449], ["O", 0.922, 0.612, 0.285], ["O", 0.7998, 0.0766, 0.748], ["Ti", 0.7405, 0.873, 0.59], ["O", 0.9109, 0.3264, 0.5832], ["Ti", 0.5257, 0.2579, 0.3327], ["O", 0.4035, 0.4676, 0.5804], ["O", 0.779, 0.2636, 0.3753], ["Er", 0.9257, 0.5465, 0.5465], ["O", 0.1303, 0.7164, 0.385], ["N", 0.0785, 0.5777, 0.6294], ["O", 0.4935, 0.1039, 0.5028], ["O", 0.8031, 0.0458, 0.3387], ["Ti", 0.3899, 0.5652, 0.8142], ["Ti", 0.648, 0.8865, 0.7788], ["O", 0.0538, 0.372, 0.4222], ["O", 0.3471, 0.6682, 0.5772], ["O", 0.9076, 0.4451, 0.8228], ["Er", 0.4021, 0.5875, 0.6617], ["O", 0.4135, 0.2634, 0.5374], ["O", 0.634, 0.2698, 0.7527], ["Ti", 0.1806, 0.0322, 0.7004], ["Ti", 0.3853, 0.1777, 0.4576], ["N", 0.7589, 0.84, 0.4172], ["Ti", 0.5643, 0.7108, 0.4053], ["O", 0.8207, 0.5587, 0.6247], ["Ti", 0.2535, 0.7459, 0.6086], ["O", 0.6209, 0.0171, 0.4443], ["Ti", 0.7779, 0.4406, 0.7745], ["O", 0.0453, 0.329, 0.311], ["O", 0.8878, 0.3713, 0.7095], ["O", 0.8968, 0.1402, 0.4541], ["O", 0.0395, 0.9139, 0.3927], ["O", 0.7271, 0.5258, 0.5165], ["O", 0.0822, 0.63, 0.7424], ["O", 0.0866, 0.5175, 0.5066], ["O", 0.6233, 0.6339, 0.2448], ["O", 0.1852, 0.4558, 0.6993], ["Er", 0.4327, 0.6571, 0.2825], ["O", 0.9393, 0.928, 0.6321], ["Ti", 0.2813, 0.3372, 0.5194], ["O", 0.5376, 0.2166, 0.6304], ["Ti", 0.8973, 0.9397, 0.3543], ["Ti", 0.9485, 0.0933, 0.8132], ["Ti", 0.7801, 0.6594, 0.4598], ["O", 0.7756, 0.5954, 0.3904], ["O", 0.1826, 0.9977, 0.5058], ["Ti", 0.0592, 0.927, 0.5665], ["O", 0.5039, 0.7816, 0.8395], ["Ti", 0.1524, 0.2764, 0.7272], ["O", 0.8353, 0.6031, 0.7297], ["Ti", 0.9848, 0.6536, 0.6702], ["Er", 0.6696, 0.1321, 0.6955], ["O", 0.5031, 0.8092, 0.3563], ["Ti", 0.2144, 0.3387, 0.324], ["Ti", 0.4756, 0.6444, 0.5297], ["O", 0.1785, 0.9181, 0.2919], ["O", 0.8467, 0.8102, 0.3028], ["O", 0.2959, 0.504, 0.3599], ["O", 0.5615, 0.6016, 0.3473], ["Ti", 0.4715, 0.9148, 0.5], ["Ti", 0.1199, 0.7296, 0.3062], ["O", 0.504, 0.6627, 0.7504], ["O", 0.324, 0.0562, 0.7463], ["N", 0.6387, 0.4982, 0.8005], ["Er", 0.4527, 0.3009, 0.7469], ["O", 0.0777, 0.1263, 0.3405], ["O", 0.8713, 0.9106, 0.528], ["N", 0.5494, 0.278, 0.4136], ["Ti", 0.4025, 0.1079, 0.5802], ["O", 0.9716, 0.7318, 0.4824], ["O", 0.3396, 0.7539, 0.6761], ["O", 0.4433, 0.7397, 0.4607], ["Ti", 0.0611, 0.4757, 0.7785], ["Ti", 0.0029, 0.3789, 0.6504], ["H", 0.3596, 0.3858, 0.235], ["H", 0.5747, 0.9203, 0.2114], ["H", 0.8914, 0.5145, 0.2771], ["H", 0.6838, 0.7277, 0.2303], ["H", 0.5029, 0.6055, 0.9088], ["H", 0.5343, 0.8193, 0.8774], ["H", 0.609, 0.5042, 0.8415], ["H", 0.0126, 0.0259, 0.9037]]}, "definitions": "The barrier for holes is the channel's valence edge less the insulator's, and that for electrons is the insulator's conduction edge less the channel's. By our own rule, the glass's valence edge passes over one filled level for every 20 anions, which in oxides usually puts it 0.2 to 0.7 eV under the highest, and with nitrogen can put it further. Its conduction edge passes over up to as many empty levels that are spread over fewer than ten atoms.", "run_times": ["r²SCAN and HSE06 on the channel in our DFT code, 2 runs (3 to 12 atoms): 8 to 30 s each on 16 vCPUs (AMD EPYC, Intel Xeon).", "melt, quench and vibrations of the glass with PET-MAD, 6 runs (104 atoms): 1,837 to 2,797 s each on 4 vCPUs (AMD EPYC).", "r²SCAN relaxation of the glass in our DFT code, 6 runs (104 atoms): 182 to 659 s each on 16 vCPUs (AMD EPYC).", "levels of the glass in our DFT code, once with HSE06 and twice with dielectric-dependent PBE0, 6 runs (104 atoms): 311 to 528 s each on 16 vCPUs (AMD EPYC, Intel Xeon).", "melt and quench of the film with PET-MAD, 16 runs (127 atoms): 792 to 2,170 s each on 4 vCPUs (AMD EPYC, Intel Xeon).", "relaxation of the sheet on the film with PET-MAD and D3, 16 runs (163 atoms): 271 to 661 s each on 4 vCPUs (AMD EPYC, Intel Xeon).", "r²SCAN+rVV10 relaxation of the stack in our DFT code, 16 runs (163 atoms): 82 to 175 s each on 16 vCPUs (AMD EPYC)."]}